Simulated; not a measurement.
{"formula": "Cs3AcSb2O8", "space_group": "P-3m1", "property": "relaxed structure and formation energy", "method": {"name": "r²SCAN", "program": "dft", "known_error": "On oxides and halides in our tests, it missed measured formation enthalpies by 0.07 eV per atom and volumes by 1% on average."}, "notes": ["A learned potential took the relaxation's first steps, and DFT finished it. No distortion of lower symmetry was looked for, except any that an order of spins or orbitals brings, so the crystal may be unstable against one.", "The values with spin–orbit coupling rest on a further run, with no atom moved. All the others leave it out.", "The hull is built from a list of measured and predicted phases of these elements, in the same method. Most of those were relaxed by a learned potential and then loosely by DFT, which in a few left the potential's cell as it was.", "A label such as Cs1 counts that element's sites, in the structure's order.", "The formation energy is relative to bcc Cs, fcc Ac, rhombohedral Sb and O₂ molecules.", "Our list of phases has no other structure of this formula, so none was compared.", "Actinium has no stable isotope, so this crystal is radioactive.", "The gap in r²SCAN is typically 20 to 30% too narrow, by our tests."], "structure": {"cell": {"a": 6.513, "c": 8.468}, "sites": [["Cs", "1a", 0, 0, 0], ["Cs", "2d", "1/3", "2/3", 0.3033], ["Ac", "1b", 0, 0, 0.5], ["Sb", "2d", "1/3", "2/3", 0.7577], ["O", "2d", "1/3", "2/3", 0.9757], ["O", "6i", 0.1781, 0.8219, 0.6719]], "relaxed_in": "r²SCAN", "before_relaxation": {"source": "a calculated one from the Alexandria database", "space_group": "P-3m1", "cell": {"a": 6.584, "c": 8.649}, "sites": [["Cs", "1a", 0, 0, 0], ["Cs", "2d", "1/3", "2/3", 0.2913], ["Ac", "1b", 0, 0, 0.5], ["Sb", "2d", "1/3", "2/3", 0.751], ["O", "2d", "1/3", "2/3", 0.9677], ["O", "6i", 0.1767, 0.8233, 0.6682]]}}, "values": {"formation_energy_eV_per_atom": -2.043, "energy_above_hull_meV_per_atom": 48, "cohesive_energy_eV_per_atom": 4.43, "band_gap_eV": 3.51, "gap_is_direct": true, "least_direct_gap_eV": 3.51, "density_g_per_cm3": 5.32, "volume_Å3_per_atom": 22.22, "magnetic_order": "none", "formation_energy_with_spin_orbit_eV_per_atom": -2.038, "band_gap_with_spin_orbit_eV": 3.47, "least_direct_gap_with_spin_orbit_eV": 3.47, "dimensions_of_bonding": 3, "is_polar": false, "nearest_neighbours_Å": {"Sb–O": 1.85, "Ac–O": 2.48, "Cs–O": 2.77}, "neighbours": {"Cs1": "12 O (6 at 3.43 and 6 at 3.77 Å)", "Cs2": "10 O (1 at 2.77, 6 at 3.27 and 3 at 3.58 Å)", "Ac": "6 O at 2.48 Å [AcO₆ octahedron]", "Sb": "4 O (1 at 1.85 and 3 at 1.90 Å) [SbO₄ tetrahedron, angles 106 to 113°]", "O1": "1 Sb at 1.85 Å and 4 Cs (1 at 2.77 and 3 at 3.77 Å)", "O2": "1 Sb at 1.90 Å, 1 Ac at 2.48 Å and 4 Cs (2 at 3.27, 1 at 3.43 and 1 at 3.58 Å)"}, "shortest_distances_of_other_pairs_Å": {"Cs–Sb": 3.8}, "lowest_mixture_of_other_formulas": [{"formula": "Cs3SbO4", "space_group": "Pnma", "share_of_atoms": 0.571, "formation_energy_eV_per_atom": -1.711, "structure_is_from": "the Materials Project"}, {"formula": "AcSbO4", "space_group": "P2_1/c", "share_of_atoms": 0.429, "formation_energy_eV_per_atom": -2.596, "structure_is_by_analogy": true}], "energy_above_that_mixture_meV_per_atom": 48}, "notes_on_the_results": {"notes": ["Through its 6 O, Ac shares corners with 6 Sb. Through its 4 O, Sb shares corners with 3 Ac. That count leaves out Cs.", "No moments survive from a start with parallel spins.", "The band gap is direct, at Γ."]}, "run_times": {"relaxation_and_ground_state": ["The learned potential PET-MAD, first guess at the structure, which DFT may not use (14 atoms): 18 s on 4 vCPUs (Intel Xeon).", "r²SCAN single point, 3 runs (14 atoms): from 13 s (18 k-points) to 38 s (36 k-points, spin-polarised) on 4 vCPUs (Intel Xeon), summing to 82 s.", "r²SCAN relaxation (14 atoms, 36 k-points, 7 steps): 77 s on 4 vCPUs (Intel Xeon).", "r²SCAN single point with band energies, 2 runs (14 atoms, 36 k-points): 9 s (bands at 3 k-points) and 31 s (bands at 46 k-points) on 4 vCPUs (Intel Xeon).", "r²SCAN+SOC single point with band energies (14 atoms, 18 k-points, bands at 10 k-points): 31 s on 16 vCPUs (Intel Xeon).", "Together these used 23 vCPU-minutes."]}}